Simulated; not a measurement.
{"formula": "K2Pu2Cl7", "space_group": "Cmmm", "property": "Bader charges", "method": {"name": "r²SCAN+U (U = 1 eV on Pu), with Bader's analysis of the density", "program": "our DFT code", "known_error": "In our tests on over 100 crystals, our DFT code's and VASP's mean charges of an element differed by 0.01 e in the median, and by about 0.3 e at most, in perchlorates, where our DFT code's match a calculation with all the electrons."}, "notes": ["A Bader charge is not an oxidation state: in a salt it's usually smaller, and in an alloy it also counts how the atoms share the space.", "Our own script averages the atoms' charges, and gives any maximum of the density on a bond between two like atoms of a non-metal or metalloid to those atoms.", "Electrons between the atoms, as in an electride, count as an atom's unless the density has a maximum there.", "The values leave out spin–orbit coupling.", "The remaining notes are on the crystal's structure and ground state.", "In our tests, r²SCAN+U put plutonium's dihalides, Pu₂Cl₅ and Pu₂Br₅ 40 to 110 meV per atom below mixtures of the metal and the trihalide. That is doubtful, since a study of the phase diagram of Pu and PuCl₃ found no lower chloride (Los Alamos report LADC-5728).", "The ground state's moments on plutonium are the spins alone, without the orbital moments that spin–orbit coupling brings. The real moments on plutonium, and their order, may be quite different, and in many such metals they vanish.", "r²SCAN+U can choose the wrong magnetic order, or give one to a crystal that really has none."], "caution": "The crystal's structure or ground state is in some doubt; see the notes after the results.", "structure": {"cell": {"a": 9.091, "b": 10.419, "c": 7.276}, "sites": [["K", "4g", 0.2555, 0, 0], ["Pu", "4j", 0, 0.2219, 0.5], ["Cl", "2c", 0.5, 0, 0.5], ["Cl", "4k", 0, 0, 0.2693], ["Cl", "8m", 0.25, 0.25, 0.2579]], "relaxed_in": "r²SCAN+U (U = 1 eV on Pu)", "starting_structure": "a calculated one from the Alexandria database"}, "values": {"mean_charges_e": {"K": 0.88, "Pu": 1.86, "Cl": -0.78}, "mean_basin_volumes_Å3": {"K": 21.8, "Pu": 22.4, "Cl": 33.5}}, "ground_state": {"method": "r²SCAN+U", "program": "our DFT code", "energy_above_hull_meV_per_atom": 15, "magnetic_order": "ferromagnetic", "kind_of_order_is_decided_in_this_method": false}, "notes_on_the_results": {"notes": ["The basins leave out 6% of the cell, where the density is under 0.001 electrons per bohr³.", "The remaining notes are on the crystal's structure and ground state.", "The lowest calculated mixture of competing phases rests on the fitted energy of Pu, with which that metal's compounds can be off by 1 eV for each of its atoms. Alloys and other metal-rich compounds of Pu are left out in r²SCAN+U, and one of them might lower the mixture.", "The magnetic order is undecided, since the lowest states are too close to rank with confidence.", "The crystal comes out as a metal with its U, which suits insulators: a U favours moments, and an order of charges or orbitals that would open a gap can be missed."]}, "run_times": {"this_property": ["Our DFT code, r²SCAN+U single point with Bader charges (11 atoms, 288 k-points, spin-polarised): 72 s on 16 vCPUs (Intel Xeon)."]}}